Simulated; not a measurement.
{"step": "Ru(acac)2(CO)2* → Ru(acac)2(CO)* + CO*", "covered_by": "CH3*, 4 in the cell, or 2.5 a nm²", "abbreviations": {"acac": "acetylacetonate, C5H7O2"}, "face": "RuAl(100)", "about": "Part of a network of reactions for the thermal atomic layer deposition of RuAl on itself. The slab was cut from the crystal at rev-vdW-DF2's lattice (a = 2.993 Å), and is 8.8 Å thick, with its lowest 57% of atoms held and Al outermost. In rev-vdW-DF2 it had the lowest surface energy of 8 endings of 5 low-index faces that aren't polar, each in its smallest cell, at chemical potentials midway between those of the film's equilibria with its two neighbouring solids. In rev-vdW-DF2's tests of this slab with Cl, CO and an adatom, a finer k-mesh than the energies' moved an energy of adsorption by up to 0.02 eV (0.9%), a wider cell (where the site was the same) by 0.02 eV (0.9%), and more held layers by 0.02 eV (1.2%), where the percentages are of those energies' mean size.", "method": "Plane-wave PAW DFT in our DFT code. rev-vdW-DF2 made the structures and vibrations, from starts that learned potentials proposed, and r²SCAN+rVV10, optB88-vdW and RPBE are single points on those structures. optB88-vdW is close kin to rev-vdW-DF2, so their agreement shows little. RPBE has no dispersion, so it binds large fragments too weakly, to the slab and to each other. A star marks what is adsorbed. Energies are electronic, with no zero-point energy unless they say so. PET-MAD ran with D3 dispersion. The slab is Al72Ru54, with its lowest 72 atoms held, in a cell of 1.61 nm² by 30 Å, with a dipole correction. Its k-mesh is 2×2 shifted for structures and 3×3 for energies, which are extrapolated from a Gaussian smearing of 0.2 eV. Each energy had a search for lower electronic states. rev-vdW-DF2's also tested for a magnet, and the other methods have spin only where it found one. In a bond or a structure the slab's atoms are marked (s) and the layer's (l), and z is from the slab's highest atom under the layer alone. Atoms count as bonded within 1.22 times the sum of their covalent radii plus 0.1 Å, and hollows of different stacking aren't told apart. Wavenumbers are with the slab held still, so by the reduced mass the stretch of a bond to one of its atoms is too low, by up to about half where that atom is much the lighter. The layer is held still too, so the stretch of a heavy atom's bond to one of its light atoms can be several times too low. The layer's copies are spectators, and whatever the equation names is added to them. Every structure has that same count, which stay whole on the slab but are arranged anew, and its energy is taken against the layer alone, as its own search arranged it, which needn't be the lowest way. What is added can squeeze the spectators into the rest of a small cell, which can cost more than on a wide face at this coverage. Only a metal atom that is added, bare or in a complex, may bond to spectators, and not if one of its ligands is their like. Any other bond to one counts as another species, and so as another step. Whether such a layer would form, or last at a process's temperature, isn't tested here. Each reactant and product is at its lowest found, in a cell of its own with the whole layer. But Ru(acac)2(CO)2* was sought by landing the free molecule, so a lower form may lie behind a barrier. A path may pass through such a form, and the values still count from the given one.", "the_layer_alone_in_rev-vdW-DF2": {"copies_by_their_bonds": {"C to 1 Al": 4}}, "search": "The learned potential PET-MAD began 18 scans and 40 guesses with the bonds half made, tried tops in 112 further arrangements of the spectators, and refined the lowest. A further search put DFT's top on the clean face among the spectators. Another search began from a low pose of Ru(acac)2(CO)2* that DFT had relaxed. DFT tried only the lowest few paths, and a lower one may exist. Moves between sites, of the spectators too, are taken to be faster than the step.", "known_errors": ["Against 15 barriers of small molecules on Ru, Rh, Ir and NiAl, derived from measurements (three are those of functionals that match molecular beams, one of them RPBE), the mean absolute error was 0.41 eV (46% of the mean size) in rev-vdW-DF2, 0.50 (55%) in r²SCAN+rVV10, 0.35 (39%) in optB88-vdW and 0.16 (18%) in RPBE. On average rev-vdW-DF2 put the 7 from the gas 0.56 eV (77%) too low, the 5 splittings on the surface 0.29 eV (31%) too low and the 3 recombinations 0.28 eV (22%) too high. In rev-vdW-DF2, 29 differences between them of over 0.2 eV (0.87 on average) were 58% off, and 86% had the right sign. So rev-vdW-DF2 missed our pass mark (0.2 eV and 25%, with differences under 50% off and 85% right in sign). RPBE met it. Trends between faces are barely tested. No measured case had a halogen, a precursor or a large ligand, or was on Mo or a silicide.", "In all 26 whole reactions that were checked against tabulated enthalpies (of metal halides, carbonyls and RuO₄), all four methods put the way from the gaseous precursor to the film too far uphill, by a mean 1.6 to 1.9 eV a molecule (47% to 57% of the mean size). Their spread doesn't show this error, and how it's shared among the steps is unknown.", "That check is of clean faces. Among spectators only two values were checked, water's binding among O on Ru and CO's barrier to burning among O on Rh (with 0.44 of a layer, against the measured 0.5), and the mean absolute error was 0.18 eV (20% of the mean size) in rev-vdW-DF2, 0.33 (37%) in r²SCAN+rVV10, 0.18 (21%) in optB88-vdW and 0.27 (30%) in RPBE. These are too few for a pass.", "A lower arrangement may exist. A fragment that is no step's reactant has seldom had such a start.", "Of 161 random states and tops on covered faces, a search twice as long from another seed found one lower by over 0.1 eV for 29 (18%), by 1.12 eV at most, and only a higher one for 25. It found one for 1 of the 2 that had none.", "In 14 random cases with no spin in the narrower cells, VASP's r²SCAN+rVV10 gave the saddles' heights over their two ends within 0.008 eV of this program's on average (1.0% of their mean size), and 0.04 eV at worst."], "outcome": "The top is a saddle that was converged on DFT's forces, with a negative curvature along its mode. DFT relaxations from its two sides gave the structures before and after it. Those could stop at 0.05 eV/Å, so either may be a shelf and no true minimum.", "top_above_the_reactants_eV": {"covered": {"rev-vdW-DF2": 0.87, "r²SCAN+rVV10": 0.95, "optB88-vdW": 0.85, "RPBE": 1.08, "range": "0.23 eV, 25% of their mean size (0.10 eV without RPBE)"}, "clean": {"rev-vdW-DF2": 0.93, "r²SCAN+rVV10": 0.96, "optB88-vdW": 0.9, "RPBE": 1.18}}, "top_above_the_free_molecule_eV": {"covered": {"rev-vdW-DF2": -3.56, "r²SCAN+rVV10": -3.41, "optB88-vdW": -3.99, "RPBE": -0.62, "range": "3.37 eV, 116% of their mean size (0.58 eV without RPBE)", "signs": "agree"}, "clean": {"rev-vdW-DF2": -3.58, "r²SCAN+rVV10": -3.5, "optB88-vdW": -3.96, "RPBE": -1.02}}, "rise_of_the_top_from_the_clean_face_eV": {"rev-vdW-DF2": 0.02, "r²SCAN+rVV10": 0.09, "optB88-vdW": -0.03, "RPBE": 0.4, "range": "0.43 eV, 319% of their mean size (0.12 eV without RPBE)", "signs": "too near zero to tell"}, "rates": {"about": "By transition-state theory, at kT/h over the highest in free energy of the top and the two sides, with no tunnelling, diffusion or count of equivalent paths. Where two fragments meet, a constant is per site, and is to be multiplied by both coverages. The adsorbate's atoms vibrate harmonically on a rigid slab, with imaginary modes and those under 50 cm⁻¹ raised to that, which understates the entropy of what is loosely bound. They leave out the layer's own vibrations and the entropy of its arrangements. The products apart have no energy here, so no rise to them is counted.", "°C": [200, 300, 400], "forward": {"rev-vdW-DF2_zero_point_change_to_the_top_eV": -0.05, "rev-vdW-DF2_prefactor_over_the_top_at_300_°C_per_s": "3.8e+12", "log10_rate_constant_per_s": {"rev-vdW-DF2": [3.8, 5.4, 6.5], "r²SCAN+rVV10": [3.0, 4.7, 5.9], "optB88-vdW": [4.0, 5.5, 6.6], "RPBE": [1.6, 3.6, 4.9], "range": [2.4, 1.9, 1.7], "range_without_RPBE": [1.0, 0.8, 0.7]}}, "from_the_gas": {"about": "Of an ideal gas that is trapped at every collision, and then either leaves or takes this step, on 15 sites a nm². It assumes a free way to where the path begins, which may be a ready hole in the layer, so the real chance may be orders of magnitude lower.", "collisions_per_site_and_s_at_10_Pa": [4300.0, 3900.0, 3600.0], "log10_chance_per_collision_if_the_way_in_is_free": {"rev-vdW-DF2": [0.0, 0.0, 0.0], "r²SCAN+rVV10": [0.0, 0.0, 0.0], "optB88-vdW": [0.0, 0.0, 0.0], "RPBE": [-1.1, -2.3, -3.1], "range": [1.1, 2.3, 3.1], "range_without_RPBE": [0.0, 0.0, 0.0]}}}, "in_rev-vdW-DF2": {"apart": {"Ru(acac)2(CO)2*": "O to 1 Al (×4); C to 1 Al"}, "along_the_path": {"before": {"eV_against_the_top_on_the_structures_mesh": -0.88, "parting_Ru1–C30_Å": 1.84, "bonded": "O to 1 Al (×4); C to 1 Al"}, "top": {"eV_against_the_top_on_the_structures_mesh": 0.0, "parting_Ru1–C30_Å": 2.69, "bonded": "O to 1 Al (×4); C to 1 Al"}, "after": {"eV_against_the_top_on_the_structures_mesh": -0.57, "parting_Ru1–C30_Å": 4.48, "bonded": "O to 1 Al (×4); C to 1 Al (×2)"}}, "at_the_top": {"bonds_to_the_slab_Å": {"O7–Al(s)": [1.81], "O15–Al(s)": [1.8], "O21–Al(s)": [1.81], "C24–Al(s)": [2.11], "O29–Al(s)": [1.83]}, "own_bonds_Å": {"Ru1–C6": 2.11, "C2–C6": 1.5, "Ru1–O7": 2.25, "C6–O7": 1.36, "Ru1–C8": 2.15, "C6–C8": 1.42, "Ru1–C10": 2.33, "C8–C10": 1.45, "C10–C11": 1.5, "C10–O15": 1.32, "C16–C20": 1.51, "C20–O21": 1.33, "C20–C22": 1.39, "C22–C24": 1.49, "C24–C25": 1.52, "Ru1–O29": 2.09, "C24–O29": 1.47, "C30–O31": 1.15, "Ru1–C32": 1.81, "C32–O33": 1.17}, "bader_charge_e": -3.43, "bader_charges_e": {"Ru1": 0.77, "C2": 0.04, "C6": 0.48, "O7": -1.34, "C8": -0.09, "C10": 0.65, "C11": 0.03, "O15": -1.36, "C16": 0.02, "C20": 0.54, "O21": -1.35, "C22": -0.19, "C24": -0.07, "C25": 0.03, "O29": -1.25, "C30": 0.83, "O31": -1.12, "C32": 0.85, "O33": -1.13}, "work_function_eV": {"the_layer_alone": 4.22, "with_it": 4.41}, "wavenumbers_cm-1": "141i 32 44 55 66 82 91 98 102 106 124 136 138 148 158 176 184 189 202 205 212 225 232 236 245 251 265 274 312 338 354 378 396 401 420 447 459 471 479 534 550 565 573 578 604 617 686 769 835 867 882 889 899 938 981 985 994 1001 1007 1009 1017 1044 1138 1141 1179 1243 1274 1332 1337 1341 1346 1352 1360 1406 1409 1416 1419 1421 1427 1434 1440 1475 1522 1913 1939 2894 2900 2915 2939 2960 2960 2993 2994 3016 3025 3039 3050 3053 3075", "to_the_nearest_spectators_Å": ["H19–H(l) 2.41", "H14–H(l) 2.46", "O15–C(l) 3.32"], "structure_Å": "Ru1 0.00 0.00 2.75; C2 -0.53 3.19 3.47; H3 -1.26 3.97 3.20; H4 -0.48 3.12 4.57; H5 0.46 3.50 3.09; C6 -0.95 1.88 2.87; O7 -0.77 1.73 1.53; C8 -1.77 0.93 3.54; H9 -1.86 1.01 4.62; C10 -2.31 -0.25 2.89; C11 -2.78 -1.38 3.77; H12 -3.87 -1.28 3.92; H13 -2.28 -1.37 4.75; H14 -2.59 -2.34 3.27; O15 -2.81 -0.23 1.67; C16 -0.62 -4.96 2.87; H17 -1.37 -5.50 2.26; H18 -1.16 -4.58 3.76; H19 0.16 -5.65 3.20; C20 -0.07 -3.78 2.11; O21 -1.01 -2.98 1.60; C22 1.29 -3.53 2.09; H23 1.89 -4.29 2.60; C24 2.06 -2.32 1.70; C25 3.14 -1.97 2.72; H26 3.80 -2.84 2.88; H27 2.72 -1.68 3.69; H28 3.76 -1.14 2.35; O29 1.20 -1.15 1.48; C30 2.25 1.40 2.29; O31 2.79 1.88 3.19; C32 0.43 -0.78 4.32; O33 0.64 -1.21 5.39; Al(s) -1.24 1.54 -0.20; Al(s) -3.25 -0.55 -0.04; Al(s) -1.24 -2.69 -0.17; Al(s) 2.93 -2.68 -0.19; Al(s) 0.91 -0.65 -0.25; H(l) 2.03 -6.97 2.44; H(l) -4.71 -3.27 2.45; C(l) -5.54 1.63 2.02"}}, "doubts": ["The barrier to getting through the layer from the gas has no estimate here, and may be what limits this step."], "run_times": ["a search for a fragment's layers with the learned potential PET-MAD (214 atoms): 13,337 s on 16 vCPUs (Intel Xeon).", "anneals by molecular dynamics, and relaxations with a learned potential, and not DFT (142 atoms): 139 s on one shared H100.", "relaxations with a learned potential, and not DFT (142 atoms): 1 s on one shared H100.", "rev-vdW-DF2 relaxation of a slab in our DFT code, 4 runs (142 atoms): 160 to 720 s each on 16 vCPUs (AMD EPYC, Intel Xeon).", "rev-vdW-DF2 single point on a slab in our DFT code, with a search for lower electronic states, 4 runs (142 to 175 atoms): 152 to 1,090 s each on 16 vCPUs (AMD EPYC, Intel Xeon).", "a search for a fragment's poses with the learned potential PET-MAD (159 atoms): 1,944 s on 16 vCPUs (AMD EPYC).", "a search for a step's saddles with the learned potential PET-MAD, 4 runs (159 to 175 atoms): 1,453 to 5,648 s each on 16 vCPUs (AMD EPYC, Intel Xeon).", "a search for a fragment's poses among spectators with the learned potential PET-MAD (175 atoms): 840 s on 16 vCPUs (Intel Xeon).", "rev-vdW-DF2 search for a saddle and its ends in our DFT code, with the learned potential PET-MAD choosing the steps, 3 runs (175 atoms): 5,019 to 17,693 s each on 16 vCPUs (Intel Xeon).", "r²SCAN+rVV10 single point on a slab in our DFT code, with a search for lower electronic states, 2 runs (142 to 175 atoms): 429 to 611 s each on 16 vCPUs (Intel Xeon).", "optB88-vdW single point on a slab in our DFT code, with a search for lower electronic states, 2 runs (142 to 175 atoms): 136 to 168 s each on 16 vCPUs (AMD EPYC, Intel Xeon).", "RPBE single point on a slab in our DFT code, with a search for lower electronic states, 2 runs (142 to 175 atoms): 81 to 120 s each on 16 vCPUs (AMD EPYC, Intel Xeon).", "rev-vdW-DF2 force constants of an adsorbate by finite differences in our DFT code, 6 runs (175 atoms): 915 to 2,454 s each on 16 vCPUs (AMD EPYC, Intel Xeon)."]}